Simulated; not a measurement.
{"material": "monolayer α-In₂Se₃ (octahedral In down) on Ni(110)", "family": "contacts to monolayer semiconductors", "design": {"channel": "octa-down-In2Se3", "contact": "Ni", "face": "(110)"}, "method": "r²SCAN+rVV10 with PAW at 420 eV and 0.1 eV of Gaussian smearing relaxes one sheet on a slab at least 6.5 Å thick, from a structure that the learned potential PET-MAD has chosen and relaxed. A metal's values are the mean of two thicknesses. The free sheet's band edges are HSE06's, with spin–orbit shifts from r²SCAN in VASP.", "check_against_measurements": {"summary": "Against published spectra of 18 monolayers on clean conductors (such as those of Bruix et al.), hole barriers were 0.20 eV off (root mean square, and 0.64 at worst), and the change from one channel to another 0.13 eV off, while three monolayer transistors' electron barriers (Xing et al. and Liu et al.) were 0.16 to 0.63 eV under the calculated ones. The change from one contact to another is much less sure: in those spectra it was 0.23 eV off, no better than predicting no change (0.20), and in devices, mostly of thicker flakes that were calculated as one sheet, it was 0.34 eV off against 0.42, a gain that rests on one laboratory's series, with only 5 of 14 large calculated changes measured at half their size or more. One more measured contact gave no result, as its relaxation didn't settle. A later comparison, with one spectrum each of MoSSe, WSSe, PtTe₂, phosphorene, arsenene and PbI₂ (such as that of Sakano et al.), was worse: their hole barriers were 0.38 eV off (0.73 for phosphorene), and a change of channel 0.41 eV, against 0.73 for predicting none. Beyond those, only the dichalcogenides of Mo and W, PtSe₂, InSe and GaSe were compared. The other properties, the metallic compounds and most of the other contacts weren't.", "properties": {"electron barrier": {"bar": "missed, with an error of 0.23 eV in a change of contact in spectra, against 0.20 for predicting no change, though it met the bar in devices and, over all the spectra, for a change of channel", "least_change_taken_as_resolved": "0.45 eV"}, "hole barrier": {"bar": "missed, with an error of 0.23 eV in a change of contact in spectra, against 0.20 for predicting no change, though it met the bar in devices and, over all the spectra, for a change of channel", "least_change_taken_as_resolved": "0.45 eV"}}, "failed": {"a barrier's change between two contacts, against spectra": "an error in a change of 0.23 eV, against a bar of 0.40 and 0.20 for predicting no change, though it beat that against devices"}}, "no_result": "The electrons did not reach self-consistency.", "run_times": ["starting structure from the learned potential PET-MAD, 2 runs (100 to 110 atoms): 93 to 180 s each on 16 vCPUs (AMD EPYC, Intel Xeon)."]}